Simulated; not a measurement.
{"guest": "O", "face": "TiN(100)", "about": "O on the face and between the atoms under it. That bears on whether it gathers at the face of a growing film of TiN, or is buried in it.", "coverage": "7 O atoms in the cell, or 9.8 on each nm². One goes under the face while the others stay on their sites.", "method": "Plane-wave PAW DFT in VASP 6.6.1, with its usual datasets at 450 eV. rev-vdW-DF2 made the structures, from the proposals of the learned potential PET-MAD. RPBE, BEEF-vdW and r²SCAN+rVV10 are single points on those, with all lengths scaled to each one's own lattice. The face is an ideal one, in a small cell with no other defect, and energies are electronic unless they say otherwise. The slab is Ti48N48, 10.6 Å thick with its lowest 32 atoms held, in a cell of 0.72 nm² by 24.1 Å. Its k-mesh is 3×3 for structures and 4×4 shifted for energies, which are extrapolated from a Gaussian smearing of 0.2 eV, and have a dipole correction. The slab's runs have no spin, and each state was tested for a magnet from one start in rev-vdW-DF2. Against rev-vdW-DF2's, lengths are +1.1% in RPBE, +0.6% in BEEF-vdW, +0.0% in r²SCAN+rVV10. A depth is measured from the surface that a ball of radius 4 Å traces as it rolls over the film's nuclei. An atom is on the face where that is negative, shallow down to 2.15 Å, and deep from there to 4.3 Å.", "search": "PET-MAD relaxed 64 layers on the lone atom's sites, and DFT 2 of them. The layer is the lowest whose atoms all stay apart and on the face. The atom that goes under is PET-MAD's most weakly bound, among those whose removal moves no other by over 0.9 Å, if there are any. PET-MAD relaxed 415 starts of that atom, on the face and under it, and found 1 minima that leave the other atoms on their sites. DFT relaxed the lowest few of each zone. A zone's state is the lowest that ended there. Any structure in which whole planes of the film had slid was set aside, even if lower, since these values are for the unfaulted film. PET-MAD then tried 0 bands between near minima, and 0 pushes of the atom. A top is the highest saddle that DFT converged on the lowest route that was found between two states, and was followed down on both sides. A route may begin at any site on the face whose depth is less than −0.8 Å, since moves along the face are taken to be easier. A lower state or route may exist, and a hop this near the face needn't have the bulk's barrier. Last, as a test, each buried state with a film atom over 0.6 Å off its clean site was shaken at random, by about 0.08 Å an atom, and relaxed again. One such shake can miss an unstable state.", "known_errors": ["Our check against measurements, mostly quoted ones, had only lone atoms in pure metals, with no halogen and only two on a lattice site. It added the interstitials' zero-point energies. For the deepest H's energy against the enthalpy of solution in the bulk, in 14 cases (H), rev-vdW-DF2 was off by a mean 0.11 eV (24% of their mean size), and by 21% in the changes between them, which met our mark. The first figure is 42% in RPBE, 52% in BEEF-vdW and 23% in r²SCAN+rVV10. For the face's state against the deepest, beside the enthalpy of segregation, in 15 cases (C, S, Si and H), rev-vdW-DF2 was off by a mean 0.29 eV (23% of their mean size), and by 56% in the changes between them, which missed our mark. The first figure is 25% in RPBE, 25% in BEEF-vdW and 30% in r²SCAN+rVV10. Those on a lattice site were off by 0.70 eV (50%) and 0.75 eV (79%), against measurements that we had marked beforehand as weak.", "For the barriers against measured ones, most of which are of diffusion in the bulk and were set beside the inner hop's, in 15 cases (C, H, N and O), rev-vdW-DF2 was off by a mean 0.24 eV (18% of their mean size), and by 34% in the changes between them, which missed our mark. The first figure is 17% in RPBE, 19% in BEEF-vdW and 19% in r²SCAN+rVV10.", "In random samples, the differences between a case's states and tops moved by a mean 0.01 eV (1% of their mean size) and at most 0.10 eV, in 174 cases, with two more k-points each way in rev-vdW-DF2. Lone atoms' formation energies then moved by a mean 0.01 eV (1% of their mean size) and at most 0.14 eV, in 171 cases. The Bader charges' grid wasn't tested.", "Our DFT code, a second code with its own datasets, differed on the energies between states and tops by a mean 0.02 eV (1% of their mean size) and at most 0.14 eV, in 122 cases, and in r²SCAN+rVV10 by a mean 0.02 eV (1% of their mean size) and at most 0.15 eV, in 122 cases. It didn't repeat the formation energies.", "On lattice sites, a larger slab moved those differences in rev-vdW-DF2 by a mean 0.11 eV (13% of their mean size) and at most 0.53 eV, in 18 cases, and the formation energies by a mean 0.09 eV (5% of their mean size) and at most 0.59 eV, in 20 cases.", "Between the atoms, a larger slab moved those differences in rev-vdW-DF2 by a mean 0.08 eV (4% of their mean size) and at most 0.37 eV, in 9 cases, and the formation energies by a mean 0.05 eV (4% of their mean size) and at most 0.20 eV, in 9 cases.", "With three times the starts, on the same potential, 1 of 119 states and 1 of 15 tops were new or over 0.05 eV lower."], "states": {"on the face": {"mean_formation_energy_eV": {"from": "H2O less H2, in the gas", "rev-vdW-DF2": 0.57, "RPBE": 0.66, "BEEF-vdW": 0.42, "r²SCAN+rVV10": 0.39, "range": "0.27 eV, 53% of their mean size", "signs": "agree"}, "in_rev-vdW-DF2": {"depth_Å": -1.62, "height_over_the_clean_face's_outermost_atoms_Å": 2.05, "nearest_neighbours_Å": {"Ti": [1.62]}, "nearest_other_guest_Å": 3.0, "bader_charge_e": -0.68, "largest_move_of_a_film_atom_Å": 0.78, "strain_energy_of_the_film_without_its_guests_on_the_structures_mesh_eV": 13.0, "wavenumbers_cm-1": "159 177 893", "it_and_its_neighbours_Å": "O 0.00 0.00 2.05; Ti 0.01 0.01 0.43; O -4.22 -4.22 2.05; O 1.93 -2.31 2.20; O 1.94 2.31 2.20; O -4.20 -0.01 2.11; O -1.91 2.33 2.20; O -1.90 -2.32 2.21"}}, "shallow": "No minimum was found that leaves the other atoms on their sites. DFT's starts there ended 1 with one of the film's atoms moved by over 1.5 Å. The lowest structure at that depth, with one of the film's atoms moved by over 1.5 Å, lies -6.01 eV from the state on the face, in rev-vdW-DF2 on the structures' mesh.", "deep": {"energy_over_that_on_the_face_eV": {"rev-vdW-DF2": 3.04, "RPBE": 3.11, "BEEF-vdW": 3.15, "r²SCAN+rVV10": 3.29, "range": "0.25 eV, 8% of their mean size", "signs": "agree"}, "in_rev-vdW-DF2": {"depth_Å": 3.78, "height_over_the_clean_face's_outermost_atoms_Å": -3.61, "nearest_neighbours_Å": {"N": [1.39], "Ti": [1.98, 2.0, 2.01]}, "nearest_other_guest_Å": 6.06, "bader_charge_e": -0.89, "largest_move_of_a_film_atom_Å": 0.92, "strain_energy_of_the_film_without_its_guests_on_the_structures_mesh_eV": 13.46, "wavenumbers_cm-1": "470 558 761", "it_and_its_neighbours_Å": "O 0.00 0.00 -3.61; N -0.71 0.73 -4.56; Ti -0.38 -1.85 -4.23; Ti 1.85 0.44 -4.23; Ti -0.28 0.49 -1.69; O 1.69 0.45 2.19; O -0.81 2.60 2.33; O -0.77 -1.80 2.31; O 1.65 -3.86 2.11; O 4.13 -1.74 2.25; O 4.16 2.57 2.25"}}}, "barriers": {"from the face to the deep state": "Unknown, which doesn't show that it's high. The search with the potential found no route."}, "doubts": ["Some of these results are doubtful; see the notes after them."], "notes_on_the_results": {"doubts": ["The state on the face isn't the lowest that was found. A structure with one of the film's atoms moved by over 1.5 Å lies 6.49 eV lower, in rev-vdW-DF2 on the structures' mesh, and such structures weren't sought for themselves.", "The deep state isn't the lowest that was found. A structure with one of the film's atoms moved by over 1.5 Å lies 5.78 eV lower, in rev-vdW-DF2 on the structures' mesh, and such structures weren't sought for themselves."]}, "run_times": ["rev-vdW-DF2 single points on a crystal at several volumes in VASP (2 atoms): 486 s on 16 vCPUs (AMD EPYC).", "RPBE single points on a crystal at several volumes in VASP (2 atoms): 38 s on 16 vCPUs (AMD EPYC).", "BEEF-vdW single points on a crystal at several volumes in VASP (2 atoms): 399 s on 16 vCPUs (AMD EPYC).", "r²SCAN+rVV10 single points on a crystal at several volumes in VASP (2 atoms): 128 s on 16 vCPUs (AMD EPYC).", "a search with the learned potential PET-MAD, 7 runs (96 to 103 atoms): 50 to 3,817 s each on 16 vCPUs (AMD EPYC, Intel Xeon).", "rev-vdW-DF2 relaxation of a slab in VASP, with the learned potential PET-MAD choosing the steps, 9 runs (96 to 103 atoms): 2,146 to 14,491 s each on 16 vCPUs (AMD EPYC, Intel Xeon).", "rev-vdW-DF2 single point on a slab in VASP, with Bader's charges by critic2, 4 runs (96 to 103 atoms): 1,183 to 1,382 s each on 16 vCPUs (AMD EPYC, Intel Xeon).", "RPBE, BEEF-vdW and r²SCAN+rVV10 single points on a slab in VASP, 3 runs (96 to 103 atoms): 5,494 to 9,860 s each on 16 vCPUs (AMD EPYC, Intel Xeon).", "rev-vdW-DF2 test for spin in VASP (96 atoms): 16,120 s on 16 vCPUs (AMD EPYC).", "rev-vdW-DF2 test for spin, force constants of a guest, and single point without it in VASP, 2 runs (103 atoms): 6,765 to 23,197 s each on 16 vCPUs (AMD EPYC, Intel Xeon).", "rev-vdW-DF2 relaxation of a molecule, and its single points in four functionals, in VASP, 2 runs (2 to 3 atoms): 132 to 209 s each on 16 vCPUs (AMD EPYC)."]}